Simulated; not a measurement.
{"formula": "Hf5Co4Pd", "space_group": "P4/mmm", "property": "Bader charges", "method": {"name": "r²SCAN, with Bader's analysis of the density", "program": "our DFT code", "known_error": "In our tests on over 100 crystals, our DFT code's and VASP's mean charges of an element differed by 0.01 e in the median, and by about 0.3 e at most, in perchlorates, where our DFT code's match a calculation with all the electrons."}, "notes": ["Sites are numbered by element in the order of the structure's list, and are given only where an element's atoms differ by 0.05 e or more.", "A Bader charge is not an oxidation state: in a salt it's usually smaller, and in an alloy it also counts how the atoms share the space.", "Our own script averages the atoms' charges, and gives any maximum of the density on a bond between two like atoms of a non-metal or metalloid to those atoms.", "Electrons between the atoms, as in an electride, count as an atom's unless the density has a maximum there.", "The values leave out spin–orbit coupling.", "The remaining notes are on the crystal's structure and ground state.", "r²SCAN puts the magnetic metals Cr, Fe and Co too low in energy beside many of their compounds, so one that has been made can seem unstable, most of all where that element is among its competing phases.", "r²SCAN can give a metal moments that are too large, or that the real one lacks, and can choose the wrong order."], "values": {"mean_charges_e": {"Hf": 1.4, "Co": -1.37, "Pd": -1.5}, "charges_of_unlike_sites_e": {"Hf1": 1.37, "Hf2": 1.37, "Hf3": 1.44}, "mean_basin_volumes_Å3": {"Hf": 14.2, "Co": 17.8, "Pd": 21.5}}, "structure": {"cell": {"a": 3.178, "c": 16.212}, "sites": [["Hf", "1a", 0, 0, 0], ["Hf", "2g", 0, 0, 0.1949], ["Hf", "2g", 0, 0, 0.3903], ["Co", "2h", 0.5, 0.5, 0.0979], ["Co", "2h", 0.5, 0.5, 0.2932], ["Pd", "1d", 0.5, 0.5, 0.5]], "relaxed_in": "r²SCAN", "starting_structure": "a calculated one from the Alexandria database"}, "ground_state": {"method": "r²SCAN", "program": "our DFT code", "energy_above_hull_meV_per_atom": 22, "magnetic_order": "antiferromagnetic"}, "run_times": {"this_property": ["Our DFT code, r²SCAN single point with Bader charges (20 atoms, 256 k-points, spin-polarised): 77 s on 16 vCPUs (Intel Xeon)."]}}